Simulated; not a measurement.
{"formula": "CaAuAl", "space_group": "P2_1/m", "property": "Bader charges", "method": {"name": "r²SCAN, with Bader's analysis of the density", "program": "our DFT code", "known_error": "In our tests on over 100 crystals, our DFT code's and VASP's mean charges of an element differed by 0.01 e in the median, and by about 0.3 e at most, in perchlorates, where our DFT code's match a calculation with all the electrons."}, "notes": ["Sites are numbered by element in the order of the structure's list, and are given only where an element's atoms differ by 0.05 e or more.", "A Bader charge is not an oxidation state: in a salt it's usually smaller, and in an alloy it also counts how the atoms share the space.", "Our own script averages the atoms' charges, and gives any maximum of the density on a bond between two like atoms of a non-metal or metalloid to those atoms.", "Electrons between the atoms, as in an electride, count as an atom's unless the density has a maximum there.", "The values leave out spin–orbit coupling."], "caution": "The crystal's structure or ground state is in some doubt; see the notes after the results.", "structure": {"cell": {"a": 7.26, "b": 4.37, "c": 12.104, "beta": 91.16}, "sites": [["Ca", "2e", 0.0097, 0.25, 0.3722], ["Ca", "2e", 0.1483, 0.25, 0.0769], ["Ca", "2e", 0.5139, 0.25, 0.2965], ["Au", "2e", 0.2875, 0.25, 0.5716], ["Au", "2e", 0.7166, 0.25, 0.0946], ["Au", "2e", 0.7774, 0.25, 0.7556], ["Al", "2e", 0.1593, 0.25, 0.7967], ["Al", "2e", 0.51, 0.25, 0.9146], ["Al", "2e", 0.6589, 0.25, 0.5432]], "relaxed_in": "r²SCAN", "starting_structure": "a calculated one from the Alexandria database"}, "values": {"mean_charges_e": {"Ca": 1.38, "Au": -2.49, "Al": 1.11}, "charges_of_unlike_sites_e": {"Au1": -2.42, "Au2": -2.83, "Au3": -2.22, "Al1": 0.94, "Al2": 1.2, "Al3": 1.2}, "mean_basin_volumes_Å3": {"Ca": 13.8, "Au": 36.7, "Al": 13.5}}, "ground_state": {"method": "r²SCAN", "program": "our DFT code", "energy_above_hull_meV_per_atom": 31, "magnetic_order": "none"}, "notes_on_the_results": {"notes": ["The remaining notes are on the crystal's structure and ground state.", "The crystal lies 31 meV per atom above another structure of this formula, one from the Materials Project in space group Pnma."]}, "run_times": {"this_property": ["Our DFT code, r²SCAN single point with Bader charges (18 atoms, 224 k-points): 39 s on 16 vCPUs (Intel Xeon)."]}}